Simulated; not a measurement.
{"formula": "Si2Se3S", "space_group": "Cm", "property": "Seebeck coefficient against doping and temperature", "of": {"carriers": "holes"}, "method": {"name": "Boltzmann equation at a constant relaxation time, on HSE06's bands with spin–orbit coupling, as our own script fitted them to its levels and r²SCAN's", "program": "The DFT code and BoltzTraP2 26.3.1"}, "notes": ["BoltzTraP2 interpolated the bands from 316 k-points that symmetry leaves distinct, and misses further points near the edges by about 1 meV.", "Each mass is that of one parabolic band with as many holes and the same conductivity or Seebeck coefficient.", "The values without an axis are for grains of all orientations side by side. In so low a symmetry the axes are the conductivity's principal ones, which are found anew at each doping and temperature.", "While one sign of carrier conducts, the coefficient depends on how the relaxation time changes with energy, and not on its length. The second set of values has scattering in proportion to the density of states, which in doped crystals missed measurements by more, nearly always falling short, and sometimes had the wrong sign.", "The highest power factor is sought among the dopings of 10¹⁷ to 10²¹ per cm³ that give the coefficient the carriers' own sign, and leave the Fermi level within 0.5 eV of the gap.", "Doping only moves the Fermi level in the static crystal's bands, which is crude at 10²¹ per cm³. Phonon drag and polarons are left out, and whether the crystal can be so doped or so heated isn't calculated.", "The remaining notes are on the crystal's structure and ground state.", "The gap in r²SCAN+rVV10 is typically 20 to 30% too narrow, by our tests."], "caution": "Some of these results are doubtful; see the notes after them.", "values": {"net_doping_per_cm3": [1e+18, 1e+19, 1e+20, 1e+21], "seebeck_coefficient_microvolt_per_K": {"300 K": [616, 418, 229, 72], "600 K": [701, 502, 306, 121], "900 K": [740, 542, 344, 150]}, "seebeck_coefficient_with_scattering_by_density_of_states_microvolt_per_K": {"300 K": [541, 346, 171, 59], "600 K": [655, 457, 265, 99], "900 K": [705, 507, 311, 125]}, "seebeck_coefficient_by_axis_microvolt_per_K": {"best conducting": {"300 K": [625, 427, 237, 76], "600 K": [709, 511, 314, 127], "900 K": [748, 549, 351, 156]}, "second": {"300 K": [615, 418, 228, 70], "600 K": [697, 498, 302, 114], "900 K": [733, 534, 336, 140]}, "third": {"300 K": [584, 386, 196, 57], "600 K": [675, 477, 282, 116], "900 K": [730, 532, 336, 156]}}, "conductivity_over_relaxation_time_1e18_per_ohm_m_s": {"300 K": [0.017, 0.17, 1.7, 15], "600 K": [0.016, 0.16, 1.5, 14], "900 K": [0.014, 0.14, 1.4, 13]}, "conductivity_over_relaxation_time_by_axis_1e18_per_ohm_m_s": {"best conducting": {"300 K": [0.023, 0.23, 2.3, 23], "600 K": [0.023, 0.23, 2.3, 22], "900 K": [0.021, 0.21, 2.1, 20]}, "second": {"300 K": [0.023, 0.22, 2.2, 19], "600 K": [0.02, 0.2, 2.0, 18], "900 K": [0.018, 0.18, 1.8, 16]}, "third": {"300 K": [0.0061, 0.06, 0.55, 3.3], "600 K": [0.0043, 0.043, 0.41, 3.2], "900 K": [0.0036, 0.036, 0.35, 3.1]}}, "fermi_level_below_the_valence_band_top_eV": {"300 K": [-0.11, -0.05, 0.01, 0.13], "600 K": [-0.29, -0.17, -0.05, 0.12], "900 K": [-0.49, -0.31, -0.13, 0.09]}, "conductivity_mass_in_electron_masses": {"300 K": [1.6, 1.6, 1.7, 1.9], "600 K": [1.8, 1.8, 1.8, 2.0], "900 K": [2.0, 2.0, 2.0, 2.1]}, "seebeck_mass_in_electron_masses": {"300 K": [2.6, 2.6, 2.6, 2.5], "600 K": [2.5, 2.5, 2.5, 2.3], "900 K": [2.3, 2.2, 2.2, 2.0]}, "highest_power_factor_over_relaxation_time_1e10_W_per_m_K2_s": {"300 K": 11, "600 K": 23, "900 K": 30}, "doping_at_that_power_factor_per_cm3": {"300 K": 3e+20, "600 K": 6e+20, "900 K": 7e+20}, "seebeck_coefficient_at_that_power_factor_microvolt_per_K": {"300 K": 146, "600 K": 165, "900 K": 175}, "gap_of_these_bands_eV": 2.89}, "structure": {"cell": {"a": 11.293, "b": 5.759, "c": 5.856, "beta": 121.02}, "sites": [["Si", "4b", 0, 0.2467, 0], ["Se", "2a", 0.1249, 0, 0.3472], ["Se", "2a", 0.3727, 0, 0.0863], ["Se", "2a", 0.6225, 0, 0.9012], ["S", "2a", 0.8865, 0, 0.6876]], "relaxed_in": "r²SCAN+rVV10", "starting_structure": "a calculated one from the Open Quantum Materials Database"}, "ground_state": {"method": "r²SCAN+rVV10", "program": "dft", "energy_above_hull_meV_per_atom": 17, "magnetic_order": "none"}, "notes_on_the_results": {"notes": ["The bands are r²SCAN's, corrected by a fit to HSE06's own levels at 61 k-points. Near the edges the fit misses a point that is left out of it by about 1 meV, on average.", "The bands have a gap of 2.89 eV, against a gap of 2.28 eV in r²SCAN with spin–orbit coupling.", "Within 0.3 eV of their top, the valence bands have maxima at a point near k = (0.67, 0, −0.58) (2 valleys, with one spin) and at a point near k = (0.67, 0, −0.58) (2 valleys, with one spin, 0.02 eV lower). Here k is in the reciprocal axes of the conventional cell. Valleys with a barrier of under 15 meV between them count as one. Where the coupling parts the spins, a valley that is named for a point may lie beside it."], "on_the_method": {"known_error": "In our only tests with gaps over 1 eV in r²SCAN, on three oxides and TiCoSb, whose gaps reach 2.2 eV, it fell short of all 14 measured coefficients, typically by a third."}}, "run_times": {"this_property": ["r²SCAN single point, 2 runs (6 atoms): 9 s (60 k-points) and 13 s (245 k-points) on 4 vCPUs (AMD EPYC).", "r²SCAN single point with band energies, 2 runs (6 atoms, 60 k-points): 8 s (bands at 15 k-points) and 16 s (bands at 118 k-points) on 4 vCPUs (AMD EPYC).", "r²SCAN+SOC single point with band energies, 4 runs (6 atoms, 60 k-points): from 14 s (bands at 58 k-points) to 26 s (bands at 117 k-points) on 16 vCPUs (AMD EPYC), summing to 74 s.", "r²SCAN+SOC single point with band energies (6 atoms, 60 k-points, bands at 13 k-points): 18 s on 4 vCPUs (AMD EPYC).", "Gaussian-process model of a hybrid's correction to the bands, 3 runs: 1 s each on 4 vCPUs (Intel Xeon), summing to 3 s.", "HSE06+SOC single point with band energies, 2 runs (6 atoms, 32 k-points, light settings): 1.9 min (bands at 20 k-points) and 2.9 min (bands at 28 k-points) on 16 vCPUs (AMD EPYC).", "BoltzTraP2, band interpolation and Boltzmann transport (6 atoms, 10 bands, 316 irreducible k-points): 6 s on 4 vCPUs (Intel Xeon).", "BoltzTraP2, band interpolation and search for valleys (6 atoms, 10 bands, 316 irreducible k-points): 3 s on 4 vCPUs (Intel Xeon).", "Together these used 1.7 vCPU-hours."]}}